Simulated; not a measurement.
{"formula": "CeUZn2Sb2O2", "space_group": "P4mm", "property": "plasma frequency and Fermi velocity", "method": {"name": "r²SCAN", "program": "The DFT code and BoltzTraP2 26.3.1", "known_error": "In our tests on 28 metals, its plasma frequencies missed the measured ones by 13% in the median and were mostly too high, most of all in the magnets Fe and FeSn, at 1.7 and 2.6 times the measured."}, "notes": ["BoltzTraP2 interpolated the bands from 896 irreducible k-points. The sums over the Fermi surface are at 300 K, without spin–orbit coupling. The plasma frequency is Drude's, unscreened. All electrons are taken to have one mean free path λ, which isn't calculated. Correlations that make electrons heavier are left out.", "In reality an actinide's 5f bands are much changed by spin–orbit coupling and by correlation, which are left out, so these figures are only a rough guide wherever those bands reach the Fermi level.", "These are the figures of the magnetic order that is given, and can change much with that order.", "Where Ce's 4f states lie at the Fermi level, their correlation can make the real velocity and plasma frequency far lower.", "The remaining notes are on the crystal's structure and ground state.", "r²SCAN leaves the 4f electron of trivalent Ce at the Fermi level, which can make an insulator a metal. A partly filled 4f shell has several states in r²SCAN, and a calculation can end in one that is up to 0.1 eV per atom above the lowest.", "A partly filled 5f shell has several states in r²SCAN, and a calculation can end in one that is up to 0.1 eV per atom above the lowest, with another gap and another ranking of the magnetic orders. In our tests, r²SCAN's volumes for metals with moments on uranium ran from 4% too small to 7% too large.", "DFT can miss strong correlation in the 5f bands of uranium, so the real states at the Fermi level may be quite different.", "r²SCAN can give a metal moments that are too large, or that the real one lacks, and can choose the wrong order."], "caution": "Some of these results are doubtful; see the notes after them.", "values": {"plasma_frequency_eV": 0.66, "rms_fermi_velocity_1e5_m_per_s": 2.31, "resistivity_times_mean_free_path_1e-16_ohm_m2": 333, "lowest_plasma_frequency_eV": 0.23, "highest_plasma_frequency_eV": 0.8, "resistivity_times_mean_free_path_along_best_axis_1e-16_ohm_m2": 245, "resistivity_times_mean_free_path_along_worst_axis_1e-16_ohm_m2": null, "spin_polarisation_of_current_percent": -6}, "structure": {"cell": {"a": 4.15, "c": 9.578}, "sites": [["Ce", "1a", 0, 0, 0], ["U", "1b", 0.5, 0.5, 0.2446], ["Zn", "2c", 0.5, 0, 0.6232], ["Sb", "1a", 0, 0, 0.4418], ["Sb", "1b", 0.5, 0.5, 0.8066], ["O", "2c", 0.5, 0, 0.1275]], "relaxed_in": "r²SCAN", "starting_structure": "a calculated one from the Open Quantum Materials Database"}, "ground_state": {"method": "r²SCAN", "program": "dft", "energy_above_hull_meV_per_atom": 50, "magnetic_order": "ferromagnetic", "kind_of_order_is_decided_in_this_method": false}, "notes_on_the_results": {"notes": ["The plasma frequency is 0.80 eV in the ab plane and 0.23 along c, with a root mean square of 0.66.", "The resistivity times λ is 245 × 10⁻¹⁶ Ω m² in the ab plane and 1200 along c, with a harmonic mean of 333. A product of over 999 isn't given as a value, since it is only rough, and the k-mesh's noise can make it far too low.", "The mean plasma frequency is 0.46 eV for the majority spin and 0.48 eV for the minority spin, which add in squares. In these sums the two spins have 0.06 and 0.01 states per eV and atom, with root-mean-square velocities of 1.68 and 5.12 × 10⁵ m/s. With one relaxation time, the current's spin polarisation is 6%, in favour of the minority spin.", "In this method it has few carriers, whose number rests on a slight overlap of the bands, so these figures are only rough.", "The remaining notes are on the crystal's structure and ground state.", "The ground state's moments on uranium are the spins alone, without the orbital moments that spin–orbit coupling brings. The real moments on uranium, and their order, may be quite different, and in many such metals they vanish.", "The magnetic order is undecided, since an order that lay near or below parallel spins in rougher runs has no final run on this structure.", "A distortion to a lower symmetry strains the crystal by up to 0.5% and shifts atoms by up to 0.04 Å, which is averaged out in the structure that is given.", "The ground state's bands, in r²SCAN, touch or overlap only slightly, and that functional can close a real gap.", "Spin–orbit coupling takes the ground state's density of states at the Fermi level from 0.07 to 0.09 per eV per atom."]}, "run_times": {"this_property": ["r²SCAN single point with band energies, 5 runs (8 atoms, 576 k-points, spin-polarised): from 4.7 min (bands at 336 k-points) to 13 min (bands at 320 k-points) on 16 vCPUs, summing to 40 min.", "BoltzTraP2, band interpolation and Boltzmann transport, 3 runs (8 atoms, 8 bands): from 3 s (133 irreducible k-points) to 5 s (896 irreducible k-points) on 4 vCPUs (AMD EPYC), summing to 11 s.", "Together these used 11 vCPU-hours."]}}